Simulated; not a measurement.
{"material": "NbC on In₂AsP(110)", "family": "semiconductors under one contact", "design": {"semiconductor": "In2AsP", "face": "(110)", "contact": "NbC"}, "name": "NbC on In₂AsP(110)", "semiconductor": "In2AsP", "semiconductor_face": "(110)", "contact": "NbC", "contact_structure": "rock salt", "contact_space_group": "Fm-3m", "spin": "none, so any magnetic order is left out", "terminating_element": null, "segregated_element": null, "method": "Periodic cells of alternating semiconductor and contact, each with two interfaces and its own orientation of the contact, which takes the strain. The learned potential PET-MAD chose each cell's endings and arrangement. Our DFT code then relaxed all but the semiconductor's middle in r²SCAN (PAW, 480 eV). A barrier joins r²SCAN's Fermi level to the bulk's HSE06 band edges through the electrostatic potential in that middle, with spin–orbit coupling in the valence edge. It and the interface energy are means of the cell's two interfaces. The interface energy is against the bulk semiconductor and the strained contact, whose strain energy is the learned potential's, at the chemical potentials given, which are in the middle of any range that is left free, and against the pure element for any added atoms. That with no reservoir has each cell at the potentials that favour it least, of those that the two crystals allow with the difference between the two mixed elements held as given. A relaxation has settled once its forces are under 0.12 eV/Å and the next step promises under 0.03 eV, or once they are under 0.35 eV/Å and two steps have gained under 0.03 eV.", "check_against_measurements": {"summary": "The calculated electron barriers were compared with 84 published values, for cleanly laid metals and a few silicides on 16 semiconductors, and their difference between two semiconductors under one contact was 0.42 eV off (root mean square), or 0.38 eV without two partly finished cases. Diamond, SiC, GaN and ZnO were then set aside, as their barriers had been 0.6 to 1.2 eV off in separate checks of changing the contact, and on the other eleven it was 0.30 eV off, against 0.58 eV for predicting none, with barriers that were 0.16 eV too low on average, and nearly 0.4 eV on ZnS, ZnTe and CdTe. The difference between two contacts on one III–V crystal was worse than predicting none, and so was that between two nitrides or other such compounds on Si or Ge. On Ge, counting a later comparison, six of the seven contacts that were calculated under 0.35 eV measure 0.49 to 0.60. The ordered alloys, InAs, GaSb, AlSb, AlP, BP, BAs, BeTe, CdSe, the polar faces of CdS, compound contacts on any of these but Si and Ge, hole barriers, interface energies and the effect of changing the face are unchecked.", "properties": {"electron barrier": {"bar": "missed, with an error in a change of 0.42 eV, against a bar of 0.40 and 1.50 for predicting no change, once two partly finished cases are counted", "least_change_taken_as_resolved": "0.45 eV"}}, "failed": {"a barrier's change between two contacts on one III–V crystal": "an error in a change of 0.22 eV, against a bar of 0.40 and 0.17 for predicting no change", "a barrier's change between two nitrides or other such compounds on Si or Ge": "an error in a change of 0.36 eV, against a bar of 0.40 and 0.26 for predicting no change"}}, "notes": ["arsenic's chemical potential is against its layers as r²SCAN relaxed them, which lie much further apart than in grey arsenic", "every interface is clean and at 0 K; the search lets the outer 3 to 4 Å of each crystal mix, which for a reactive metal can take up most or all of the contact, as that may be only 11 Å thick", "the search is short and can miss the lowest arrangement, and the barriers have no image lowering or band bending", "the k-mesh is shifted to leave out the zone's centre, so states at a band's very edge aren't sampled; a negative barrier means that the Fermi level lies in the band, and its size is rough", "VASP supplied the band edges' small steps from the k-mesh to the true extrema, and the spin–orbit shift", "the two mixed elements' chemical potentials differ as the energies of formation of InAs and InP do, or as nearly as the contact allows", "In₂AsP is an ordered crystal, which stands for the alloy with equal parts"], "caution": "Some of these results are doubtful; see the notes after them.", "electron_barrier_eV": -0.41, "hole_barrier_eV": 1.16, "hse06_band_gap_eV": 0.75, "interface_energy_J_per_m2": 0.71, "interface_energy_with_no_reservoir_J_per_m2": 1.43, "values_are": "means over the cells", "cells_without_a_result": 0, "barrier_standard_error_eV": 0.12, "barrier_standard_error_is": "from these cells' scatter", "chemical_potentials_against_the_elements_eV": {"In": -0.37, "As": -0.39, "P": -0.37, "Nb": -0.69, "C": -0.69}, "cells": [{"contact_face": "(111)", "contact_strains_percent": [6.6, 0.0], "area_angstrom2": 102.0, "formula": "C55As24In49Nb66P28", "electron_barrier_eV": -0.29, "hole_barrier_eV": 1.04, "interface_energy_J_per_m2": 0.66, "rough_electron_barriers_at_the_semiconductors_upper_and_lower_faces_from_the_field_in_its_middle_eV": [-0.23, -0.35], "k_mesh": [4, 2, 1], "largest_force_eV_per_angstrom": 0.141, "relaxation_settled": true, "thickest_mixed_layer_angstrom": 0.0, "contact_atoms": 121, "contact_atoms_over_3.6_angstrom_from_the_semiconductors": 83, "structure_from_the_learned_potential": {"lattice_angstrom": [[8.496, 0.0, 0.0], [0.0, 12.002, 0.0], [3.561, 3.599, 40.628]], "species": ["Nb", "Nb", "Nb", "Nb", "Nb", "Nb", "Nb", "Nb", "Nb", "Nb", "Nb", "C", "C", "C", "C", "C", "C", "C", "C", "C", "C", "C", "Nb", "Nb", "Nb", "Nb", "Nb", "Nb", "Nb", "Nb", "Nb", "Nb", "Nb", "P", "P", "P", "P", "P", "As", "In", "In", "In", "In", "In", "In", "In", "In", "As", "As", "As", "As", "P", "P", "P", "In", "P", "In", "In", "In", "As", "As", "As", "As", "In", "In", "In", "In", "In", "P", "In", "P", "In", "P", "In", "P", "As", "As", "As", "As", "In", "In", "In", "In", "In", "P", "In", "P", "In", "P", "In", "P", "As", "As", "As", "As", "In", "In", "In", "In", "In", "P", "In", "P", "In", "P", "In", "P", "In", "As", "In", "As", "In", "In", "As", "As", "P", "P", "P", "In", "P", "In", "In", "In", "In", "In", "In", "In", "In", "As", "As", "As", "P", "P", "P", "Nb", "Nb", "Nb", "Nb", "Nb", "Nb", "Nb", "Nb", "Nb", "Nb", "Nb", "C", "C", "C", "C", "C", "C", "C", "C", "C", "C", "C", "Nb", "Nb", "Nb", "Nb", "Nb", "Nb", "Nb", "Nb", "Nb", "Nb", "Nb", "C", "C", "C", "C", "C", "C", "C", "C", "C", "C", "C", "Nb", "Nb", "Nb", "Nb", "Nb", "Nb", "Nb", "Nb", "Nb", "Nb", "Nb", "C", "C", "C", "C", "C", "C", "C", "C", "C", "C", "C", "Nb", "Nb", "Nb", "Nb", "Nb", "Nb", "Nb", "Nb", "Nb", "Nb", "Nb", "C", "C", "C", "C", "C", "C", "C", "C", "C", "C", "C"], "cartesian_positions_angstrom": [[1.799, 6.334, -16.53], [2.582, 9.604, -16.488], [3.402, 0.85, -16.479], [1.059, 3.04, -16.488], [6.499, 1.941, -16.466], [4.17, 4.128, -16.479], [4.936, 7.432, -16.472], [7.252, 5.207, -16.47], [8.025, 8.501, -16.457], [5.702, 10.695, -16.442], [0.294, 11.794, -16.422], [6.223, 8.852, -15.227], [2.358, 4.495, -15.227], [5.442, 5.587, -15.216], [3.12, 7.812, -15.199], [4.683, 2.355, -15.177], [1.56, 1.213, -15.178], [8.506, 6.682, -15.155], [0.752, 9.955, -15.141], [3.909, 11.02, -15.143], [7.745, 3.41, -15.145], [6.967, 0.122, -15.114], [3.567, 5.954, -14.211], [6.688, 7.031, -14.096], [2.782, 2.588, -14.078], [7.418, 10.258, -14.06], [0.643, 4.836, -14.067], [5.932, 3.749, -14.056], [1.39, 8.132, -14.057], [2.143, 11.38, -14.051], [5.151, 0.628, -14.012], [4.425, 9.222, -14.03], [8.227, 1.661, -13.984], [2.577, 9.483, -12.287], [1.106, 3.018, -12.284], [3.166, 0.927, -12.238], [6.397, 2.053, -12.204], [6.684, 8.607, -12.166], [1.899, 6.374, -12.136], [4.287, 4.844, -11.808], [0.445, 11.766, -11.742], [7.636, 5.484, -11.718], [5.022, 11.05, -11.694], [1.778, 3.072, -9.682], [2.34, 9.081, -9.646], [6.244, 2.671, -9.61], [6.671, 8.917, -9.547], [0.198, 10.605, -9.446], [4.128, 4.225, -9.379], [8.104, 4.525, -9.373], [4.555, 10.429, -9.267], [2.154, 7.526, -7.554], [2.079, 1.572, -7.524], [6.403, 7.486, -7.453], [4.252, 6.054, -7.429], [6.378, 1.442, -7.396], [0.023, 6.11, -7.34], [0.035, 0.101, -7.323], [4.204, 0.145, -7.334], [0.0, 10.502, -5.309], [0.0, 4.501, -5.309], [4.248, 10.502, -5.309], [4.248, 4.501, -5.309], [6.372, 8.954, -5.309], [6.372, 2.953, -5.309], [2.124, 8.954, -5.309], [2.124, 2.953, -5.309], [0.0, 0.047, -3.186], [6.372, 7.501, -3.186], [0.0, 6.048, -3.186], [6.372, 1.5, -3.186], [4.248, 0.047, -3.186], [2.124, 7.501, -3.186], [4.248, 6.048, -3.186], [2.124, 1.5, -3.186], [0.0, 10.502, -1.062], [0.0, 4.501, -1.062], [4.248, 10.502, -1.062], [4.248, 4.501, -1.062], [6.372, 8.954, -1.062], [6.372, 2.953, -1.062], [2.124, 8.954, -1.062], [2.124, 2.953, -1.062], [0.0, 0.047, 1.062], [6.372, 7.501, 1.062], [0.0, 6.048, 1.062], [6.372, 1.5, 1.062], [4.248, 0.047, 1.062], [2.124, 7.501, 1.062], [4.248, 6.048, 1.062], [2.124, 1.5, 1.062], [0.0, 10.502, 3.186], [0.0, 4.501, 3.186], [4.248, 10.502, 3.186], [4.248, 4.501, 3.186], [6.372, 8.954, 3.186], [6.372, 2.953, 3.186], [2.124, 8.954, 3.186], [2.124, 2.953, 3.186], [0.0, 0.047, 5.309], [6.372, 7.501, 5.309], [0.0, 6.048, 5.309], [6.372, 1.5, 5.309], [4.248, 0.047, 5.309], [2.124, 7.501, 5.309], [4.248, 6.048, 5.309], [2.124, 1.5, 5.309], [2.15, 3.031, 7.346], [8.476, 4.427, 7.348], [6.369, 9.016, 7.358], [0.042, 10.43, 7.376], [2.159, 8.91, 7.394], [6.301, 2.948, 7.433], [4.202, 10.51, 7.504], [4.266, 4.595, 7.616], [6.681, 7.534, 9.385], [6.215, 1.237, 9.402], [1.813, 1.565, 9.408], [8.384, 11.873, 9.5], [2.175, 7.482, 9.496], [0.118, 5.827, 9.517], [3.92, 0.103, 9.592], [4.451, 6.28, 9.76], [7.452, 8.23, 11.713], [1.339, 2.403, 11.768], [2.296, 8.61, 11.78], [7.448, 4.606, 11.822], [6.33, 1.778, 11.82], [0.108, 11.074, 12.139], [4.064, 3.45, 12.157], [3.316, 0.077, 12.251], [5.499, 9.972, 12.34], [4.759, 6.645, 12.388], [1.593, 5.604, 12.406], [6.815, 11.351, 14.075], [1.43, 0.407, 14.078], [5.292, 4.88, 14.114], [0.616, 9.262, 14.123], [2.945, 6.953, 14.138], [4.465, 1.597, 14.128], [3.803, 10.346, 14.135], [2.242, 3.844, 14.143], [5.928, 8.118, 14.14], [7.65, 2.702, 14.189], [8.43, 5.974, 14.226], [8.116, 0.861, 15.201], [1.902, 10.659, 15.22], [7.315, 9.597, 15.226], [2.699, 1.931, 15.224], [5.822, 3.026, 15.231], [5.015, 11.767, 15.237], [4.214, 8.483, 15.262], [3.497, 5.216, 15.271], [6.548, 6.317, 15.268], [1.135, 7.434, 15.272], [0.399, 4.156, 15.274], [2.413, 8.852, 16.512], [6.306, 1.21, 16.506], [0.92, 2.31, 16.522], [7.809, 7.801, 16.541], [0.093, 11.063, 16.532], [4.009, 3.384, 16.545], [3.188, 0.122, 16.544], [7.063, 4.492, 16.551], [5.527, 9.962, 16.561], [4.749, 6.666, 16.57], [1.651, 5.591, 16.589], [4.476, 1.567, 17.814], [1.38, 0.483, 17.817], [6.787, 11.399, 17.823], [5.246, 4.843, 17.832], [2.165, 3.757, 17.823], [7.569, 2.663, 17.817], [6.004, 8.129, 17.833], [2.922, 7.04, 17.836], [8.334, 5.95, 17.831], [3.695, 10.308, 17.823], [0.601, 9.227, 17.823], [3.426, 5.21, 19.096], [0.339, 4.117, 19.1], [5.743, 3.031, 19.092], [4.19, 8.492, 19.091], [1.108, 7.402, 19.099], [6.52, 6.306, 19.092], [4.966, 11.768, 19.087], [1.879, 10.672, 19.087], [7.282, 9.578, 19.091], [2.652, 1.946, 19.089], [8.058, 0.853, 19.081], [3.916, 3.382, 20.35], [0.827, 2.292, 20.352], [6.234, 1.208, 20.348], [4.689, 6.656, 20.349], [1.6, 5.567, 20.351], [7.008, 4.474, 20.348], [5.458, 9.934, 20.348], [2.366, 8.845, 20.35], [7.778, 7.748, 20.352], [3.139, 0.116, 20.35], [0.053, 11.024, 20.351], [2.869, 7.028, 21.612], [8.271, 5.928, 21.612], [5.181, 4.833, 21.613], [3.629, 10.295, 21.602], [0.536, 9.204, 21.602], [5.956, 8.11, 21.6], [4.406, 1.568, 21.612], [1.312, 0.477, 21.605], [6.723, 11.386, 21.598], [2.092, 3.745, 21.617], [7.498, 2.656, 21.608], [3.36, 5.186, 22.876], [0.28, 4.102, 22.885], [5.673, 3.018, 22.884], [4.135, 8.461, 22.864], [1.054, 7.364, 22.873], [6.448, 6.27, 22.874], [4.902, 11.752, 22.863], [1.813, 10.643, 22.874], [7.216, 9.562, 22.866], [2.586, 1.92, 22.886], [7.986, 0.839, 22.878]]}, "structure_relaxed_in_r2scan": {"lattice_angstrom": [[8.496, 0.0, 0.0], [0.0, 12.002, 0.0], [3.614, 3.618, 40.714]], "species": ["Nb", "Nb", "Nb", "Nb", "Nb", "Nb", "Nb", "Nb", "Nb", "Nb", "Nb", "C", "C", "C", "C", "C", "C", "C", "C", "C", "C", "C", "Nb", "Nb", "Nb", "Nb", "Nb", "Nb", "Nb", "Nb", "Nb", "Nb", "Nb", "P", "P", "P", "P", "P", "As", "In", "In", "In", "In", "In", "In", "In", "In", "As", "As", "As", "As", "P", "P", "P", "In", "P", "In", "In", "In", "As", "As", "As", "As", "In", "In", "In", "In", "In", "P", "In", "P", "In", "P", "In", "P", "As", "As", "As", "As", "In", "In", "In", "In", "In", "P", "In", "P", "In", "P", "In", "P", "As", "As", "As", "As", "In", "In", "In", "In", "In", "P", "In", "P", "In", "P", "In", "P", "In", "As", "In", "As", "In", "In", "As", "As", "P", "P", "P", "In", "P", "In", "In", "In", "In", "In", "In", "In", "In", "As", "As", "As", "P", "P", "P", "Nb", "Nb", "Nb", "Nb", "Nb", "Nb", "Nb", "Nb", "Nb", "Nb", "Nb", "C", "C", "C", "C", "C", "C", "C", "C", "C", "C", "C", "Nb", "Nb", "Nb", "Nb", "Nb", "Nb", "Nb", "Nb", "Nb", "Nb", "Nb", "C", "C", "C", "C", "C", "C", "C", "C", "C", "C", "C", "Nb", "Nb", "Nb", "Nb", "Nb", "Nb", "Nb", "Nb", "Nb", "Nb", "Nb", "C", "C", "C", "C", "C", "C", "C", "C", "C", "C", "C", "Nb", "Nb", "Nb", "Nb", "Nb", "Nb", "Nb", "Nb", "Nb", "Nb", "Nb", "C", "C", "C", "C", "C", "C", "C", "C", "C", "C", "C"], "cartesian_positions_angstrom": [[1.844, 6.364, -16.541], [2.6, 9.582, -16.504], [3.432, 0.853, -16.484], [1.077, 3.079, -16.511], [6.525, 1.983, -16.488], [4.175, 4.124, -16.487], [4.965, 7.46, -16.477], [7.273, 5.216, -16.452], [8.034, 8.535, -16.547], [5.703, 10.697, -16.449], [0.353, 11.834, -16.385], [6.236, 8.864, -15.258], [2.389, 4.524, -15.256], [5.468, 5.614, -15.214], [3.152, 7.82, -15.248], [4.713, 2.373, -15.216], [1.597, 1.231, -15.191], [8.515, 6.686, -15.21], [0.778, 9.993, -15.167], [3.936, 11.027, -15.176], [7.772, 3.442, -15.198], [7.002, 0.128, -15.138], [3.584, 5.972, -14.208], [6.759, 7.072, -14.093], [2.817, 2.602, -14.097], [7.45, 10.251, -14.073], [0.67, 4.827, -14.068], [5.972, 3.766, -14.056], [1.413, 8.159, -14.109], [2.208, 11.401, -14.005], [5.186, 0.677, -13.996], [4.416, 9.23, -14.043], [8.254, 1.722, -13.981], [2.558, 9.458, -12.301], [1.145, 3.053, -12.304], [3.186, 0.977, -12.229], [6.414, 2.081, -12.201], [6.576, 8.632, -12.166], [1.924, 6.447, -12.136], [4.334, 4.795, -11.822], [0.263, 11.728, -11.781], [7.625, 5.461, -11.748], [5.023, 11.045, -11.727], [1.771, 3.026, -9.718], [2.308, 9.037, -9.706], [6.247, 2.652, -9.6], [6.617, 8.935, -9.529], [0.175, 10.582, -9.454], [4.113, 4.19, -9.365], [8.111, 4.512, -9.385], [4.492, 10.444, -9.297], [2.134, 7.534, -7.534], [2.065, 1.578, -7.507], [6.375, 7.481, -7.43], [4.225, 6.043, -7.461], [6.368, 1.431, -7.367], [0.004, 6.105, -7.366], [0.027, 0.088, -7.348], [4.185, 0.138, -7.361], [0.0, 10.502, -5.309], [0.0, 4.501, -5.309], [4.248, 10.502, -5.309], [4.248, 4.501, -5.309], [6.372, 8.954, -5.309], [6.372, 2.953, -5.309], [2.124, 8.954, -5.309], [2.124, 2.953, -5.309], [0.0, 0.047, -3.186], [6.372, 7.501, -3.186], [0.0, 6.048, -3.186], [6.372, 1.5, -3.186], [4.248, 0.047, -3.186], [2.124, 7.501, -3.186], [4.248, 6.048, -3.186], [2.124, 1.5, -3.186], [0.0, 10.502, -1.062], [0.0, 4.501, -1.062], [4.248, 10.502, -1.062], [4.248, 4.501, -1.062], [6.372, 8.954, -1.062], [6.372, 2.953, -1.062], [2.124, 8.954, -1.062], [2.124, 2.953, -1.062], [0.0, 0.047, 1.062], [6.372, 7.501, 1.062], [0.0, 6.048, 1.062], [6.372, 1.5, 1.062], [4.248, 0.047, 1.062], [2.124, 7.501, 1.062], [4.248, 6.048, 1.062], [2.124, 1.5, 1.062], [0.0, 10.502, 3.186], [0.0, 4.501, 3.186], [4.248, 10.502, 3.186], [4.248, 4.501, 3.186], [6.372, 8.954, 3.186], [6.372, 2.953, 3.186], [2.124, 8.954, 3.186], [2.124, 2.953, 3.186], [0.0, 0.047, 5.309], [6.372, 7.501, 5.309], [0.0, 6.048, 5.309], [6.372, 1.5, 5.309], [4.248, 0.047, 5.309], [2.124, 7.501, 5.309], [4.248, 6.048, 5.309], [2.124, 1.5, 5.309], [2.155, 3.034, 7.357], [8.476, 4.422, 7.318], [6.356, 9.021, 7.379], [0.03, 10.439, 7.365], [2.144, 8.911, 7.417], [6.304, 2.957, 7.442], [4.188, 10.517, 7.494], [4.264, 4.602, 7.598], [6.652, 7.505, 9.366], [6.215, 1.253, 9.401], [1.816, 1.581, 9.423], [8.387, 11.893, 9.496], [2.127, 7.44, 9.479], [0.057, 5.764, 9.532], [3.925, 0.114, 9.599], [4.417, 6.272, 9.784], [7.39, 8.222, 11.7], [1.348, 2.372, 11.808], [2.232, 8.504, 11.797], [7.422, 4.553, 11.833], [6.331, 1.624, 11.869], [0.075, 11.096, 12.13], [4.089, 3.474, 12.156], [3.315, 0.065, 12.251], [5.448, 9.975, 12.333], [4.737, 6.631, 12.395], [1.579, 5.609, 12.385], [6.801, 11.315, 14.092], [1.413, 0.369, 14.086], [5.262, 4.874, 14.144], [0.579, 9.292, 14.114], [2.939, 6.926, 14.159], [4.401, 1.592, 14.126], [3.801, 10.369, 14.161], [2.244, 3.868, 14.155], [5.885, 8.123, 14.133], [7.594, 2.686, 14.193], [8.426, 5.95, 14.243], [8.103, 0.871, 15.244], [1.89, 10.653, 15.257], [7.294, 9.578, 15.268], [2.682, 1.94, 15.265], [5.814, 3.014, 15.286], [4.991, 11.763, 15.272], [4.2, 8.484, 15.294], [3.482, 5.207, 15.335], [6.549, 6.316, 15.285], [1.118, 7.453, 15.276], [0.376, 4.135, 15.294], [2.403, 8.87, 16.469], [6.239, 1.164, 16.488], [0.912, 2.331, 16.508], [7.812, 7.838, 16.551], [0.081, 11.041, 16.559], [4.01, 3.43, 16.557], [3.162, 0.109, 16.591], [7.079, 4.475, 16.615], [5.543, 9.979, 16.591], [4.715, 6.618, 16.578], [1.648, 5.558, 16.618], [4.477, 1.571, 17.837], [1.379, 0.484, 17.831], [6.789, 11.409, 17.843], [5.259, 4.856, 17.853], [2.168, 3.763, 17.851], [7.576, 2.676, 17.854], [6.011, 8.132, 17.844], [2.932, 7.042, 17.854], [8.346, 5.947, 17.856], [3.708, 10.326, 17.84], [0.61, 9.228, 17.838], [3.443, 5.212, 19.185], [0.387, 4.133, 19.194], [5.751, 3.045, 19.153], [4.196, 8.501, 19.133], [1.104, 7.414, 19.124], [6.553, 6.316, 19.15], [5.004, 11.783, 19.178], [1.893, 10.645, 19.138], [7.309, 9.605, 19.187], [2.673, 1.968, 19.143], [8.074, 0.881, 19.097], [3.946, 3.394, 20.405], [0.86, 2.304, 20.388], [6.274, 1.237, 20.384], [4.714, 6.676, 20.386], [1.64, 5.597, 20.408], [7.039, 4.49, 20.4], [5.49, 9.941, 20.392], [2.404, 8.862, 20.393], [7.809, 7.763, 20.388], [3.168, 0.136, 20.39], [0.08, 11.036, 20.386], [2.899, 7.055, 21.621], [8.314, 5.942, 21.632], [5.232, 4.853, 21.638], [3.691, 10.309, 21.639], [0.586, 9.2, 21.646], [5.996, 8.114, 21.598], [4.464, 1.6, 21.649], [1.324, 0.478, 21.604], [6.777, 11.408, 21.637], [2.146, 3.736, 21.678], [7.532, 2.66, 21.619], [3.418, 5.215, 22.952], [0.345, 4.141, 22.963], [5.735, 3.055, 22.96], [4.193, 8.486, 22.929], [1.11, 7.396, 22.938], [6.499, 6.297, 22.941], [4.962, 11.781, 22.926], [1.875, 10.683, 22.93], [7.275, 9.596, 22.924], [2.636, 1.944, 22.947], [8.051, 0.872, 22.944]]}}, {"contact_face": "(111)", "contact_strains_percent": [3.2, -5.3], "area_angstrom2": 102.0, "formula": "C60As29In52Nb72P27", "electron_barrier_eV": -0.53, "hole_barrier_eV": 1.29, "interface_energy_J_per_m2": 0.75, "k_mesh": [4, 2, 1], "largest_force_eV_per_angstrom": 0.09, "relaxation_settled": true, "thickest_mixed_layer_angstrom": 0.0, "contact_atoms": 132, "contact_atoms_over_3.6_angstrom_from_the_semiconductors": 95, "structure_from_the_learned_potential": {"lattice_angstrom": [[0.0, 6.001, 0.0], [-16.992, 0.0, 0.0], [-7.911, -2.839, 43.465]], "species": ["Nb", "Nb", "Nb", "Nb", "Nb", "Nb", "Nb", "Nb", "Nb", "Nb", "Nb", "Nb", "C", "C", "C", "C", "C", "C", "C", "C", "C", "C", "C", "C", "Nb", "Nb", "Nb", "Nb", "Nb", "Nb", "Nb", "Nb", "Nb", "Nb", "Nb", "Nb", "P", "P", "As", "As", "As", "As", "In", "In", "In", "In", "In", "In", "In", "In", "P", "P", "P", "P", "As", "As", "In", "As", "In", "As", "In", "In", "In", "In", "P", "P", "In", "P", "In", "P", "As", "As", "As", "As", "In", "In", "In", "In", "In", "P", "In", "P", "In", "P", "In", "P", "As", "As", "As", "As", "In", "In", "In", "In", "In", "P", "In", "P", "In", "P", "In", "P", "As", "As", "As", "As", "In", "In", "In", "In", "In", "P", "In", "P", "In", "P", "In", "P", "In", "In", "In", "In", "As", "As", "As", "As", "In", "P", "P", "P", "In", "P", "In", "In", "In", "In", "In", "In", "As", "As", "As", "As", "As", "P", "Nb", "Nb", "Nb", "Nb", "Nb", "Nb", "Nb", "Nb", "Nb", "Nb", "Nb", "Nb", "C", "C", "C", "C", "C", "C", "C", "C", "C", "C", "C", "C", "Nb", "Nb", "Nb", "Nb", "Nb", "Nb", "Nb", "Nb", "Nb", "Nb", "Nb", "Nb", "C", "C", "C", "C", "C", "C", "C", "C", "C", "C", "C", "C", "Nb", "Nb", "Nb", "Nb", "Nb", "Nb", "Nb", "Nb", "Nb", "Nb", "Nb", "Nb", "C", "C", "C", "C", "C", "C", "C", "C", "C", "C", "C", "C", "Nb", "Nb", "Nb", "Nb", "Nb", "Nb", "Nb", "Nb", "Nb", "Nb", "Nb", "Nb", "C", "C", "C", "C", "C", "C", "C", "C", "C", "C", "C", "C"], "cartesian_positions_angstrom": [[-8.778, 2.836, -18.822], [-11.56, 1.348, -18.817], [-0.232, 1.343, -18.809], [-8.776, 5.845, -18.816], [-5.883, 1.319, -18.814], [-3.087, 2.825, -18.806], [-0.205, 4.346, -18.801], [-14.396, 2.857, -18.802], [-5.894, 4.335, -18.806], [-14.414, 5.857, -18.795], [-11.567, 4.343, -18.794], [-3.079, 5.842, -18.777], [-2.091, 4.344, -17.51], [-7.764, 1.311, -17.511], [-7.785, 4.359, -17.506], [-16.272, 5.822, -17.48], [-13.432, 4.377, -17.489], [-4.911, 2.822, -17.487], [-4.903, 5.805, -17.482], [-13.444, 1.35, -17.479], [-2.128, 1.337, -17.465], [-10.62, 2.843, -17.468], [-16.253, 2.865, -17.451], [-10.63, 5.842, -17.446], [-6.848, 2.824, -16.422], [-1.166, 2.869, -16.345], [-15.326, 1.332, -16.318], [-12.48, 2.86, -16.314], [-12.474, 5.862, -16.306], [-9.568, 4.332, -16.311], [-9.579, 1.351, -16.291], [-4.034, 1.303, -16.262], [-6.766, 5.832, -16.266], [-3.923, 4.305, -16.205], [-1.131, 5.834, -16.203], [-15.235, 4.36, -16.202], [-8.461, 2.899, -14.443], [-2.061, 4.339, -14.4], [-8.591, 5.769, -14.355], [-16.281, 5.854, -14.31], [-5.025, 5.616, -14.244], [-12.861, 4.546, -14.1], [-2.295, 1.794, -13.947], [-11.119, 2.158, -13.902], [-5.572, 2.487, -13.886], [-14.97, 2.7, -13.827], [-8.448, 0.226, -11.742], [-16.869, 0.028, -11.699], [-12.801, 5.939, -11.672], [-4.345, 5.921, -11.604], [-6.273, 1.612, -11.58], [-14.795, 1.564, -11.566], [-10.712, 1.435, -11.561], [-2.131, 1.246, -11.535], [-8.492, 4.556, -9.673], [-16.949, 4.439, -9.619], [-2.094, 2.912, -9.571], [-12.756, 4.498, -9.516], [-10.622, 3.005, -9.534], [-4.234, 4.417, -9.51], [-6.403, 2.991, -9.453], [-14.825, 2.929, -9.427], [-0.015, 6.007, -7.453], [-8.508, 0.027, -7.448], [-10.596, 1.523, -7.448], [-2.104, 1.494, -7.444], [-4.233, 0.062, -7.419], [-6.386, 1.474, -7.419], [-12.715, 0.079, -7.397], [-14.876, 1.448, -7.386], [-12.744, 4.501, -5.309], [-8.496, 4.501, -5.309], [-4.248, 4.501, -5.309], [-16.992, 4.501, -5.309], [-14.868, 2.953, -5.309], [-10.62, 2.953, -5.309], [-6.372, 2.953, -5.309], [-2.124, 2.953, -5.309], [-12.744, 0.047, -3.186], [-14.868, 1.5, -3.186], [-8.496, 0.047, -3.186], [-10.62, 1.5, -3.186], [-4.248, 0.047, -3.186], [-6.372, 1.5, -3.186], [-16.992, 0.047, -3.186], [-2.124, 1.5, -3.186], [-12.744, 4.501, -1.062], [-8.496, 4.501, -1.062], [-4.248, 4.501, -1.062], [-16.992, 4.501, -1.062], [-14.868, 2.953, -1.062], [-10.62, 2.953, -1.062], [-6.372, 2.953, -1.062], [-2.124, 2.953, -1.062], [-12.744, 0.047, 1.062], [-14.868, 1.5, 1.062], [-8.496, 0.047, 1.062], [-10.62, 1.5, 1.062], [-4.248, 0.047, 1.062], [-6.372, 1.5, 1.062], [-16.992, 0.047, 1.062], [-2.124, 1.5, 1.062], [-12.744, 4.501, 3.186], [-8.496, 4.501, 3.186], [-4.248, 4.501, 3.186], [-16.992, 4.501, 3.186], [-14.868, 2.953, 3.186], [-10.62, 2.953, 3.186], [-6.372, 2.953, 3.186], [-2.124, 2.953, 3.186], [-12.744, 0.047, 5.309], [-14.868, 1.5, 5.309], [-8.496, 0.047, 5.309], [-10.62, 1.5, 5.309], [-4.248, 0.047, 5.309], [-6.372, 1.5, 5.309], [-16.992, 0.047, 5.309], [-2.124, 1.5, 5.309], [-2.115, 3.025, 7.348], [-6.435, 2.975, 7.378], [-14.881, 2.966, 7.384], [-10.588, 2.95, 7.392], [-12.733, 4.424, 7.395], [-4.284, 4.463, 7.423], [-16.983, 4.538, 7.524], [-8.514, 4.558, 7.539], [-4.238, 0.056, 9.451], [-2.177, 1.555, 9.417], [-14.781, 1.423, 9.433], [-10.717, 1.466, 9.48], [-12.72, 5.899, 9.502], [-6.318, 1.538, 9.495], [-0.022, 0.176, 9.591], [-8.49, 0.116, 9.722], [-5.928, 2.652, 11.762], [-11.276, 2.411, 11.783], [-14.517, 2.156, 11.798], [-2.686, 2.23, 11.812], [-12.369, 4.882, 12.047], [-3.909, 5.678, 12.134], [-8.387, 4.569, 12.114], [0.006, 5.902, 12.248], [-8.574, 1.413, 12.312], [-0.074, 3.082, 12.35], [-10.31, 4.519, 14.103], [-4.574, 1.486, 14.165], [-1.842, 5.989, 14.143], [-13.097, 3.014, 14.16], [-16.007, 1.502, 14.213], [-7.478, 2.991, 14.21], [-16.022, 4.486, 14.237], [-7.515, 5.99, 14.249], [-4.602, 4.45, 14.243], [-13.089, 6.029, 14.228], [-10.266, 1.515, 14.315], [-1.738, 2.992, 14.334], [-6.46, 1.49, 15.368], [-14.956, 6.0, 15.362], [-6.461, 4.487, 15.378], [-14.963, 3.0, 15.372], [-9.34, 3.029, 15.396], [-12.155, 4.528, 15.386], [-9.317, 5.966, 15.406], [-0.842, 1.464, 15.414], [-3.683, 5.972, 15.414], [-12.18, 1.527, 15.42], [-0.818, 4.535, 15.423], [-3.666, 2.966, 15.43], [-5.528, 5.996, 16.697], [-14.011, 4.503, 16.699], [-11.206, 3.032, 16.709], [-11.177, 6.01, 16.71], [-8.332, 1.499, 16.726], [-2.702, 1.473, 16.72], [-8.329, 4.488, 16.728], [-16.813, 6.005, 16.732], [-14.035, 1.512, 16.728], [-2.69, 4.489, 16.723], [-16.822, 2.997, 16.732], [-5.538, 2.979, 16.74], [-7.378, 2.989, 18.065], [-7.38, 6.001, 18.059], [-10.204, 4.509, 18.05], [-13.037, 3.006, 18.055], [-10.207, 1.512, 18.043], [-13.034, 6.001, 18.049], [-15.865, 4.493, 18.06], [-1.71, 2.986, 18.049], [-15.87, 1.504, 18.07], [-1.704, 5.986, 18.057], [-4.545, 4.496, 18.052], [-4.544, 1.483, 18.057], [-9.246, 6.007, 19.389], [-9.243, 3.007, 19.387], [-12.065, 1.506, 19.382], [-14.897, 6.001, 19.382], [-12.06, 4.505, 19.388], [-14.889, 3.002, 19.39], [-0.744, 1.494, 19.384], [-3.568, 5.997, 19.393], [-0.744, 4.496, 19.394], [-3.575, 2.996, 19.376], [-6.396, 1.5, 19.386], [-6.404, 4.5, 19.38], [-8.249, 4.508, 20.69], [-8.25, 1.503, 20.692], [-11.081, 6.004, 20.697], [-13.91, 4.503, 20.694], [-11.081, 3.0, 20.697], [-13.908, 1.493, 20.693], [-16.745, 5.992, 20.693], [-2.592, 4.49, 20.688], [-16.744, 2.992, 20.694], [-2.591, 1.5, 20.688], [-5.419, 5.995, 20.694], [-5.419, 3.004, 20.693], [-10.09, 1.503, 22.005], [-10.09, 4.503, 21.999], [-12.933, 3.0, 21.994], [-15.751, 1.496, 21.994], [-12.926, 6.0, 22.003], [-15.756, 4.495, 22.001], [-1.604, 2.999, 21.996], [-4.443, 1.502, 21.992], [-1.613, 6.0, 21.986], [-4.433, 4.505, 22.005], [-7.276, 3.008, 21.996], [-7.273, 6.008, 22.008], [-9.122, 6.001, 23.338], [-9.12, 3.002, 23.34], [-11.951, 1.499, 23.33], [-14.788, 5.988, 23.337], [-11.949, 4.491, 23.326], [-14.794, 2.988, 23.333], [-0.635, 1.493, 23.314], [-3.467, 6.006, 23.33], [-0.64, 4.501, 23.312], [-3.468, 2.999, 23.333], [-6.289, 1.509, 23.324], [-6.295, 4.511, 23.333]]}, "structure_relaxed_in_r2scan": {"lattice_angstrom": [[0.0, 6.001, 0.0], [-16.992, 0.0, 0.0], [-7.97, -2.887, 43.409]], "species": ["Nb", "Nb", "Nb", "Nb", "Nb", "Nb", "Nb", "Nb", "Nb", "Nb", "Nb", "Nb", "C", "C", "C", "C", "C", "C", "C", "C", "C", "C", "C", "C", "Nb", "Nb", "Nb", "Nb", "Nb", "Nb", "Nb", "Nb", "Nb", "Nb", "Nb", "Nb", "P", "P", "As", "As", "As", "As", "In", "In", "In", "In", "In", "In", "In", "In", "P", "P", "P", "P", "As", "As", "In", "As", "In", "As", "In", "In", "In", "In", "P", "P", "In", "P", "In", "P", "As", "As", "As", "As", "In", "In", "In", "In", "In", "P", "In", "P", "In", "P", "In", "P", "As", "As", "As", "As", "In", "In", "In", "In", "In", "P", "In", "P", "In", "P", "In", "P", "As", "As", "As", "As", "In", "In", "In", "In", "In", "P", "In", "P", "In", "P", "In", "P", "In", "In", "In", "In", "As", "As", "As", "As", "In", "P", "P", "P", "In", "P", "In", "In", "In", "In", "In", "In", "As", "As", "As", "As", "As", "P", "Nb", "Nb", "Nb", "Nb", "Nb", "Nb", "Nb", "Nb", "Nb", "Nb", "Nb", "Nb", "C", "C", "C", "C", "C", "C", "C", "C", "C", "C", "C", "C", "Nb", "Nb", "Nb", "Nb", "Nb", "Nb", "Nb", "Nb", "Nb", "Nb", "Nb", "Nb", "C", "C", "C", "C", "C", "C", "C", "C", "C", "C", "C", "C", "Nb", "Nb", "Nb", "Nb", "Nb", "Nb", "Nb", "Nb", "Nb", "Nb", "Nb", "Nb", "C", "C", "C", "C", "C", "C", "C", "C", "C", "C", "C", "C", "Nb", "Nb", "Nb", "Nb", "Nb", "Nb", "Nb", "Nb", "Nb", "Nb", "Nb", "Nb", "C", "C", "C", "C", "C", "C", "C", "C", "C", "C", "C", "C"], "cartesian_positions_angstrom": [[-8.763, 2.887, -18.851], [-11.598, 1.391, -18.817], [-0.257, 1.38, -18.82], [-8.773, 5.894, -18.813], [-5.924, 1.373, -18.818], [-3.119, 2.866, -18.822], [-0.221, 4.384, -18.819], [-14.432, 2.899, -18.781], [-5.925, 4.384, -18.814], [-14.399, 5.898, -18.78], [-11.594, 4.388, -18.832], [-3.077, 5.869, -18.81], [-2.098, 4.37, -17.525], [-7.778, 1.384, -17.516], [-7.799, 4.401, -17.516], [-16.273, 5.878, -17.499], [-13.436, 4.416, -17.48], [-4.926, 2.86, -17.488], [-4.904, 5.861, -17.5], [-13.459, 1.389, -17.465], [-2.149, 1.385, -17.486], [-10.645, 2.882, -17.484], [-16.291, 2.9, -17.476], [-10.634, 5.89, -17.465], [-6.844, 2.884, -16.391], [-1.188, 2.899, -16.346], [-15.343, 1.402, -16.323], [-12.504, 2.894, -16.3], [-12.461, 5.895, -16.301], [-9.592, 4.369, -16.329], [-9.592, 1.402, -16.293], [-4.003, 1.34, -16.283], [-6.806, 5.887, -16.271], [-3.935, 4.355, -16.235], [-1.146, 5.87, -16.233], [-15.293, 4.402, -16.238], [-8.488, 2.928, -14.414], [-2.091, 4.39, -14.374], [-8.669, 5.784, -14.355], [-16.293, 5.883, -14.334], [-5.072, 5.559, -14.246], [-12.815, 4.605, -14.066], [-2.266, 1.782, -13.94], [-11.182, 2.124, -13.912], [-5.568, 2.444, -13.896], [-14.867, 2.701, -13.843], [-8.457, 0.255, -11.758], [-16.85, 0.039, -11.736], [-12.82, 5.887, -11.661], [-4.332, 5.901, -11.643], [-6.263, 1.588, -11.571], [-14.78, 1.561, -11.56], [-10.745, 1.405, -11.547], [-2.125, 1.223, -11.517], [-8.502, 4.55, -9.686], [-16.944, 4.443, -9.633], [-2.089, 2.908, -9.598], [-12.762, 4.482, -9.472], [-10.632, 2.992, -9.546], [-4.232, 4.415, -9.514], [-6.402, 2.985, -9.468], [-14.83, 2.915, -9.427], [-0.018, 5.995, -7.478], [-8.505, 0.011, -7.476], [-10.589, 1.52, -7.433], [-2.1, 1.5, -7.437], [-4.226, 0.059, -7.447], [-6.386, 1.472, -7.409], [-12.712, 0.084, -7.406], [-14.882, 1.441, -7.368], [-12.744, 4.501, -5.309], [-8.496, 4.501, -5.309], [-4.248, 4.501, -5.309], [-16.992, 4.501, -5.309], [-14.868, 2.953, -5.309], [-10.62, 2.953, -5.309], [-6.372, 2.953, -5.309], [-2.124, 2.953, -5.309], [-12.744, 0.047, -3.186], [-14.868, 1.5, -3.186], [-8.496, 0.047, -3.186], [-10.62, 1.5, -3.186], [-4.248, 0.047, -3.186], [-6.372, 1.5, -3.186], [-16.992, 0.047, -3.186], [-2.124, 1.5, -3.186], [-12.744, 4.501, -1.062], [-8.496, 4.501, -1.062], [-4.248, 4.501, -1.062], [-16.992, 4.501, -1.062], [-14.868, 2.953, -1.062], [-10.62, 2.953, -1.062], [-6.372, 2.953, -1.062], [-2.124, 2.953, -1.062], [-12.744, 0.047, 1.062], [-14.868, 1.5, 1.062], [-8.496, 0.047, 1.062], [-10.62, 1.5, 1.062], [-4.248, 0.047, 1.062], [-6.372, 1.5, 1.062], [-16.992, 0.047, 1.062], [-2.124, 1.5, 1.062], [-12.744, 4.501, 3.186], [-8.496, 4.501, 3.186], [-4.248, 4.501, 3.186], [-16.992, 4.501, 3.186], [-14.868, 2.953, 3.186], [-10.62, 2.953, 3.186], [-6.372, 2.953, 3.186], [-2.124, 2.953, 3.186], [-12.744, 0.047, 5.309], [-14.868, 1.5, 5.309], [-8.496, 0.047, 5.309], [-10.62, 1.5, 5.309], [-4.248, 0.047, 5.309], [-6.372, 1.5, 5.309], [-16.992, 0.047, 5.309], [-2.124, 1.5, 5.309], [-2.098, 3.037, 7.361], [-6.419, 2.973, 7.405], [-14.868, 2.955, 7.412], [-10.575, 2.953, 7.408], [-12.725, 4.42, 7.365], [-4.271, 4.475, 7.416], [-16.962, 4.552, 7.515], [-8.501, 4.569, 7.533], [-4.202, 0.068, 9.47], [-2.154, 1.575, 9.419], [-14.751, 1.402, 9.437], [-10.718, 1.47, 9.474], [-12.692, 5.861, 9.509], [-6.296, 1.529, 9.501], [-0.005, 0.196, 9.61], [-8.484, 0.14, 9.747], [-5.865, 2.642, 11.783], [-11.305, 2.361, 11.794], [-14.475, 2.171, 11.814], [-2.728, 2.284, 11.795], [-12.266, 4.904, 12.042], [-3.824, 5.668, 12.126], [-8.307, 4.595, 12.143], [0.051, 5.89, 12.257], [-8.557, 1.39, 12.306], [-0.03, 3.115, 12.315], [-10.254, 4.505, 14.13], [-4.562, 1.483, 14.178], [-1.804, 6.002, 14.149], [-13.067, 3.02, 14.172], [-15.988, 1.512, 14.211], [-7.452, 2.986, 14.218], [-15.992, 4.492, 14.253], [-7.485, 5.991, 14.271], [-4.598, 4.481, 14.241], [-13.096, 6.011, 14.219], [-10.25, 1.518, 14.295], [-1.726, 2.999, 14.289], [-6.442, 1.5, 15.397], [-14.951, 6.017, 15.385], [-6.455, 4.481, 15.408], [-14.944, 2.998, 15.394], [-9.307, 3.008, 15.413], [-12.156, 4.531, 15.403], [-9.294, 5.98, 15.419], [-0.821, 1.497, 15.42], [-3.682, 5.978, 15.428], [-12.157, 1.516, 15.407], [-0.792, 4.521, 15.424], [-3.648, 2.984, 15.416], [-5.521, 5.994, 16.754], [-14.003, 4.514, 16.74], [-11.175, 3.025, 16.702], [-11.159, 6.01, 16.702], [-8.332, 1.492, 16.758], [-2.672, 1.482, 16.705], [-8.342, 4.484, 16.737], [-16.838, 6.012, 16.735], [-13.976, 1.514, 16.724], [-2.653, 4.494, 16.706], [-16.826, 3.003, 16.77], [-5.49, 2.987, 16.737], [-7.373, 2.996, 18.042], [-7.38, 5.996, 18.043], [-10.211, 4.507, 18.03], [-13.032, 3.005, 18.024], [-10.219, 1.505, 18.032], [-13.041, 6.007, 18.025], [-15.875, 4.505, 18.038], [-1.718, 2.997, 18.033], [-15.87, 1.504, 18.038], [-1.716, 5.993, 18.035], [-4.549, 4.493, 18.034], [-4.543, 1.494, 18.033], [-9.231, 6.002, 19.406], [-9.238, 3.0, 19.412], [-12.079, 1.501, 19.38], [-14.928, 6.004, 19.386], [-12.071, 4.498, 19.37], [-14.894, 3.006, 19.397], [-0.752, 1.497, 19.407], [-3.585, 6.0, 19.389], [-0.744, 4.502, 19.405], [-3.581, 2.996, 19.388], [-6.396, 1.493, 19.399], [-6.42, 4.502, 19.391], [-8.279, 4.498, 20.669], [-8.275, 1.5, 20.664], [-11.101, 6.003, 20.659], [-13.94, 4.5, 20.663], [-11.107, 2.998, 20.659], [-13.943, 1.499, 20.662], [-16.773, 6.0, 20.664], [-2.608, 4.497, 20.659], [-16.774, 3.0, 20.659], [-2.618, 1.5, 20.662], [-5.44, 6.0, 20.666], [-5.452, 3.001, 20.669], [-10.139, 1.504, 21.943], [-10.143, 4.499, 21.922], [-12.96, 2.997, 21.944], [-15.798, 1.499, 21.92], [-12.979, 5.994, 21.92], [-15.804, 4.499, 21.922], [-1.654, 2.995, 21.948], [-4.478, 1.502, 21.952], [-1.65, 6.0, 21.923], [-4.47, 4.505, 21.942], [-7.323, 2.994, 21.937], [-7.308, 5.997, 21.918], [-9.172, 5.996, 23.291], [-9.18, 3.001, 23.29], [-12.01, 1.49, 23.292], [-14.838, 5.995, 23.289], [-12.011, 4.494, 23.291], [-14.842, 2.994, 23.29], [-0.685, 1.5, 23.289], [-3.525, 6.004, 23.295], [-0.691, 4.499, 23.286], [-3.516, 3.006, 23.296], [-6.338, 1.503, 23.296], [-6.346, 4.506, 23.304]]}}], "notes_on_the_results": {"notes": ["at electron barriers under 0.10 eV the Fermi level is inside r²SCAN's own conduction band, whose electrons may hold the barrier up", "the search could add or remove atoms at the chemical potentials given, as if from a reservoir, and the interface energy includes what that gained; had the two crystals been their only source, with pure elements left over or the alloy's proportions shifted, the same cells would give 1.43 J/m², or less if those elements reacted in turn"]}, "run_times": ["structure search with the learned potential PET-MAD, 5 runs (108 to 240 atoms): 452 to 1,114 s each on 16 vCPUs (AMD EPYC, Intel Xeon).", "r²SCAN relaxation in our DFT code, 2 runs (222 to 240 atoms): 404 to 723 s each on 60 vCPUs (AMD EPYC, Intel Xeon).", "r²SCAN single point in our DFT code (222 atoms): 720 s on 60 vCPUs (Intel Xeon).", "r²SCAN single point in our DFT code (240 atoms): 206 s on 60 vCPUs (Intel Xeon)."]}